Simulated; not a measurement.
{"formula": "RbCuTiSeS2", "space_group": "P2_1/m", "property": "band gap", "method": {"name": "HSE06, without phonons or spin–orbit coupling, but for the values that name the coupling", "program": "dft", "known_error": "In our tests on nine compounds of Cu with an early transition metal, HSE06 was usually too wide, by 0.3 eV on average, and in two such oxides of Ag it was within 0.25."}, "notes": ["HSE06's band edges were sought on its k-mesh, at points where the ground state's bands lie at or near their edges, and where its own levels pointed to a narrower gap. So a place that symmetry doesn't fix is usually taken from those bands, and is only rough.", "Coordinates of k are in the reciprocal axes of the conventional cell."], "structure": {"cell": {"a": 8.827, "b": 3.692, "c": 9.289, "beta": 114.2}, "sites": [["Rb", "2e", 0.2161, 0.25, 0.2549], ["Cu", "2e", 0.0821, 0.25, 0.6038], ["Ti", "2e", 0.6941, 0.25, 0.1685], ["Se", "2e", 0.5243, 0.25, 0.8538], ["S", "2e", 0.1365, 0.25, 0.8628], ["S", "2e", 0.7884, 0.25, 0.4463]], "relaxed_in": "r²SCAN", "starting_structure": "a calculated one from the Open Quantum Materials Database"}, "values": {"band_gap_eV": 1.02, "gap_type": "indirect", "valence_top_at": "Γ", "conduction_bottom_at": "zone-boundary point k = (0, 0, 0.5)", "least_direct_gap_eV": 1.1, "least_direct_gap_at": "near k = (0.03, 0, 0.07)", "band_gap_with_spin_orbit_eV": 1.01}, "ground_state": {"method": "r²SCAN", "program": "dft", "energy_above_hull_meV_per_atom": 21, "band_gap_eV": 0.4, "magnetic_order": "none"}, "notes_on_the_results": {"notes": ["The gap with spin–orbit coupling is HSE06's, less the 0.01 eV that the coupling takes from the gap in r²SCAN on this structure."]}, "run_times": {"this_property": ["HSE06 single point with band energies (12 atoms, 70 k-points, bands at 5 k-points): 44 s on 16 vCPUs (Intel Xeon).", "r²SCAN+SOC single point with band energies (12 atoms, 60 k-points, with a search for the band edges over many further k-points): 31 s on 16 vCPUs (Intel Xeon).", "Together these used 20 vCPU-minutes.", "Of these, the runs added for a study of the band edges with spin–orbit coupling (methods run: r²SCAN+SOC) used 8.3 vCPU-minutes.", "A calculation may also rest on runs that weren't added for it."]}}